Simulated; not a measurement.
{"material": "amorphous Ge₄₁As₂₈Te₃₁", "nominal_atomic_percent": {"As": 28.0, "Ge": 41.0, "Te": 31.0}, "how_its_cells_were_made": "A learned potential (a NEP) cooled 6 melts of about 100 atoms (starting temperature 1200 K) at 0.7 K/ps, under 0.3 GPa, and another, PET-MAD, annealed them. VASP, in r²SCAN+rVV10 without spin, then relaxed each glass's atoms and volume at 0 K. The melts were cooled under a load, which was chosen to bring six trial glasses near their measured densities. So fast a quench leaves more disorder than a real glass has, and the composition may really crystallise or unmix.", "cell": "Number 3 of 6. One cell's values scatter about the glass's.", "atoms_in_the_cell": {"As": 28, "Ge": 41, "Te": 31}, "structure": {"method": "A learned potential's quench, last relaxed in r²SCAN+rVV10 by our DFT code.", "cubic_cell_side_angstrom": 14.052, "positions_angstrom": {"As": [[9.8, 1.19, 13.18], [12.06, 11.43, 3.87], [6.33, 12.12, 7.84], [4.25, 10.98, 7.07], [0.59, 8.73, 5.43], [2.21, 11.65, 3.51], [13.81, 5.36, 3.64], [9.19, 9.16, 11.01], [5.74, 2.49, 13.38], [0.67, 12.67, 0.79], [4.42, 0.52, 0.07], [10.74, 5.91, 1.2], [9.99, 0.25, 3.74], [1.65, 0.03, 6.58], [0.18, 6.74, 9.2], [12.74, 6.57, 7.24], [4.85, 9.26, 5.41], [12.37, 13.81, 4.29], [8.12, 10.53, 7.15], [1.91, 3.75, 6.94], [12.93, 2.28, 1.8], [2.73, 3.62, 1.9], [0.16, 12.13, 7.18], [5.02, 0.16, 4.48], [0.2, 11.09, 4.96], [12.88, 11.13, 1.49], [1.62, 4.72, 9.25], [9.97, 13.41, 0.76]], "Ge": [[9.09, 2.72, 0.94], [13.11, 4.69, 0.99], [6.57, 5.84, 1.04], [12.11, 13.53, 6.83], [10.05, 9.6, 13.27], [11.33, 11.76, 13.61], [2.27, 10.92, 13.97], [12.23, 1.56, 13.55], [3.58, 7.82, 11.21], [4.04, 3.1, 11.7], [4.77, 1.23, 10.15], [3.32, 5.41, 5.68], [7.74, 12.58, 0.25], [0.43, 3.02, 10.68], [5.92, 9.96, 13.18], [5.25, 3.74, 1.44], [12.71, 6.93, 11.83], [6.87, 13.25, 5.74], [13.32, 8.7, 1.37], [3.74, 5.32, 10.58], [13.81, 4.68, 6.08], [10.22, 11.9, 7.51], [7.82, 3.2, 7.44], [4.04, 7.45, 6.87], [9.52, 6.27, 3.34], [11.6, 7.78, 13.92], [3.38, 12.68, 5.45], [10.42, 6.1, 8.42], [1.45, 8.53, 0.33], [10.69, 2.46, 2.79], [2.71, 9.34, 4.23], [11.26, 10.23, 10.23], [4.16, 2.12, 5.88], [6.14, 7.02, 8.16], [13.25, 7.77, 3.64], [8.73, 5.0, 0.14], [10.32, 6.93, 10.81], [4.83, 13.43, 11.95], [2.22, 5.5, 3.43], [5.94, 13.5, 1.78], [13.21, 13.29, 12.9]], "Te": [[12.52, 2.48, 6.1], [8.95, 0.79, 6.19], [5.91, 8.99, 9.78], [0.45, 13.22, 10.66], [13.25, 1.21, 9.19], [8.0, 11.18, 4.56], [11.69, 9.6, 7.79], [2.12, 2.13, 3.95], [10.49, 12.72, 10.07], [5.94, 7.17, 12.94], [3.22, 7.72, 2.22], [7.03, 7.25, 3.16], [2.2, 8.42, 8.57], [8.83, 4.84, 11.62], [10.33, 4.18, 4.75], [8.38, 6.88, 6.74], [7.24, 12.43, 11.71], [4.46, 10.98, 1.38], [7.09, 2.08, 2.53], [1.68, 6.39, 13.01], [7.23, 1.21, 9.31], [10.11, 3.54, 8.81], [13.48, 9.56, 11.52], [10.78, 8.27, 4.46], [12.45, 3.87, 12.14], [5.8, 4.68, 9.1], [3.23, 11.27, 11.57], [3.17, 13.71, 8.72], [1.87, 2.12, 12.66], [5.52, 4.24, 4.96], [8.1, 10.01, 0.94]]}}, "density": {"method": "The volume that VASP's r²SCAN+rVV10 gave after the learned potential's quench.", "known_error": "It was about 4% under the measured density in 32 chalcogenide glasses and films.", "g_per_cm3": 5.41}, "thermal_conductivity": {"method": "Calculated by the harmonic theory of Allen and Feldman, in r²SCAN+rVV10 without spin, by our plane-wave PAW DFT code. That relaxed the cell's atoms again at its volume, to 0.003 eV/Å, and found its force constants by perturbation theory, at 300 eV and Γ. They were interpolated to 4×4×4 wavevectors. The long-ranged forces of the Born charges are left out in this cell, where the filled and empty levels at that k-point, which may be a defect's, lie within 0.5 eV, and the levels there are smeared by 0.05 eV. A mode's diffusivity sums its couplings to the others by the heat flux, and we gave that sum's delta function a Gaussian's standard deviation of 0.4 meV, which is four spacings of the lower half of the modes. The modes have Bose–Einstein statistics, and the structure is frozen at every temperature. Anharmonicity, the long free paths of sound waves, any electrons' heat and a film's interfaces are left out.", "known_error": "It usually reads low, and it failed its check on changes. For about 35 chalcogenide glasses and films at room temperature, it gave a median of about 0.75 of the measured value, and 0.6 to 1.15 for eight in ten. Most bulk selenides read about 0.7, as did Ge₂Sb₂Te₅, the best-measured film, while one laboratory's films and two Te-rich glasses mostly read high. It followed the changes among bulk Ge–Ga–Se glasses, but among like tellurides it did worse than assuming none. Other temperatures are unchecked, and many such glasses soften or crystallise below 600 K.", "at_300_k_w_per_m_k": 0.193, "along_x_y_and_z_at_300_k_w_per_m_k": [0.197, 0.209, 0.172], "by_temperature_w_per_m_k": {"100 K": 0.175, "150 K": 0.186, "200 K": 0.19, "250 K": 0.192, "300 K": 0.193, "400 K": 0.194, "500 K": 0.195, "600 K": 0.195}}, "run_times": ["r²SCAN+rVV10 relaxation, perturbation theory and Allen–Feldman sums in our DFT code (100 atoms): 938 s on 16 vCPUs (AMD EPYC)."]}